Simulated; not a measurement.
{"what": "The passage of one Fe atom through monolayer 1H-MoS₂ with a vacancy of one Mo and three of its S neighbours (cut from the upper face).", "series": ["Metals through monolayer 1H-MoS₂ with a vacancy of one Mo and three of its S neighbours (cut from the upper face) (the metal changes)", "Fe through openings in monolayer 1H-MoS₂ (the opening changes)"], "method": "Plane-wave PAW DFT in our DFT code, with a smooth cutoff about 510 eV, Gaussian smearing of 0.01 eV, a dipole correction and a search for lower electronic states at each minimum and top. Structures, and every value that names no other method, are from r²SCAN+rVV10 on Γ alone, at its own lattice constant. The values of HSE06+rVV10, rev-vdW-DF2, RPBE are single points at those structures, and not their own minima or saddles. HSE06's rVV10 has our DFT code's own fitted damping. RPBE has no dispersion. Each value under energies includes the change that r²SCAN+rVV10 gave on a Γ-centred 3×3 k-mesh. The periodic cell is neutral, with one guest, and the sheet free-standing, with no substrate, metal film or field. Energies are static, with no zero-point or thermal terms, and with collinear spin and no spin–orbit coupling.", "search": "The learned potential PET-MAD-S 1.6 proposed the structures: it dropped the atom on up to ten spots of each face (or of one, where they're alike) and put it at 16 random places in the sheet, all within 2.4 Å of the defect's middle, and relaxed 1 way through, of which 1 had its minima relaxed in DFT. The minima and tops given here were then relaxed in r²SCAN+rVV10, with every atom free and the cell fixed, the tops by a climbing elastic band. The atom was also dropped into the widest channel, and straight over the potential's best landing, in r²SCAN+rVV10 itself. The path is the lowest over all those hops, which may be joined through copies by symmetry. Hops that looked far lower than the highest weren't climbed. No path was tried on which the atom stays behind in place of one of the sheet's, so a lower route may exist. The landings and the path were chosen on the coarser k-mesh. In choosing the deepest minimum, one more within 0.15 eV of the lowest was also compared on the finer one.", "lab_check": "The barriers are unchecked, as we found no measured one for a metal's passage through a known opening. Against related measurements, mostly on supported sheets or bulk crystals, r²SCAN+rVV10 missed two of our marks. Taking a top under the free atom's energy plus 0.3 eV as passable, it gave 4 of 5 reported outcomes (3 of them inferred with DFT's help), but not the only one that was blocked, Au at bilayer silica. For K on graphene it gave a binding 46% (0.46 eV) stronger, and a height just over 7% lower, than those on graphite, against marks of 25% and 7%. It met our marks on 6 bond lengths in graphene's holes (1.2% off on average; 4 are EXAFS fits of N-doped carbon powders) and on adatoms' sites and magnetism (5 of 6 right, but not Co's site).", "known_errors": "The search can miss a lower path or minimum. A second one, with other random starts and twice the effort, moved 5 of 58 random cases' barriers by over 0.1 eV: one down by 0.4 eV (53%), and four up by 8 to 14%. Another learned potential led DFT to a barrier over 0.1 eV lower in 2 of 27 (by 4 to 5%), and to such a deeper minimum in 1 of 28 (by 7% of its binding). Cells about twice as large moved 10 barriers by 0.05 eV on average (1.5% of their mean, but 45% of the smallest), and their binding energies by up to 7%, though the cases that depend most on the k-mesh weren't among them. In 4 cases VASP, on the same structures, differed by up to 0.02 eV in the barrier (at most 8%) and up to 0.13 eV in the binding energy (29% of that one).", "definitions": "A minimum counts if the guest has pulled none of the sheet's atoms from its place and lies within 3.2 Å of the defect's axis, or else only where no other was found. A landing is the lowest such one that an atom dropped from that side relaxed into, which can lie within the sheet, or at which the proposed paths stopped at over 2.1 Å from the middle on that side, if the way from there has the same top. A barrier is the path's top over that landing, so it leaves out the energy to get away again afterwards. The binding energy is the free atom's and the empty sheet's, less that of the deepest minimum that counts, which needn't lie on the path. A height is over the sheet's middle plane, as that lies about the atom. The solid metal is bcc Fe.", "empty_sheet": {"cell": "Mo26S51", "unstrained_lattice_constant_A": 3.172, "faces_are_alike": false, "widest_straight_channel_radius_to_the_nuclei_A": 1.73, "cell_moment_muB": {"r²SCAN+rVV10": 0.0, "HSE06+rVV10": 0.0, "rev-vdW-DF2": 0.0, "RPBE": 0.0}, "highest_filled_and_lowest_empty_level_from_the_upper_vacuum_eV": {"r²SCAN+rVV10": [-5.88, -4.88], "HSE06+rVV10": [-6.18, -4.74]}, "about": "This is the lowest form that was found from starts near the plain cut. One whose atoms have hopped to other sites could be lower.", "largest_move_as_the_opening_relaxed_A": 2.43, "rebuilt": "Its lowest form that was found, which is used here, has moved one S from a height of -1.6 to 0.8 Å."}, "free_atom_moment_muB": {"r²SCAN+rVV10": 4.0, "HSE06+rVV10": 4.0, "rev-vdW-DF2": 4.0, "RPBE": 4.0}, "outcome": "From above the atom relaxes as far as it does from below, so no barrier was found on the way in. What holds it back is the depth of its minimum. From below, another drop stopped further out, at a height of -2.6 Å and 2.7 eV higher in r²SCAN+rVV10, and the hop in from there wasn't climbed. In r²SCAN+rVV10 the opening holds the atom 3.4 eV more tightly than the perfect sheet does, so getting away costs more than passing.", "energies": {"barrier_from_above_eV": {"r²SCAN+rVV10": 0.0}, "barrier_from_below_eV": {"r²SCAN+rVV10": 0.0}, "binding_energy_eV": {"r²SCAN+rVV10": 5.45, "HSE06+rVV10": 4.55, "rev-vdW-DF2": 5.57, "RPBE": 4.93}, "deepest_minimum_over_the_solid_metal_eV": {"r²SCAN+rVV10": -0.57}, "deepest_minimum_over_an_adatom_on_the_perfect_sheet_eV": {"r²SCAN+rVV10": -3.38, "HSE06+rVV10": -3.51, "rev-vdW-DF2": -3.29, "RPBE": -3.36}}, "agreement": {"binding_energy": "The 4 functionals span 1.02 eV (19% of r²SCAN+rVV10's value), and agree on the sign."}, "landing_from_above": {"height_A": -0.18, "nearest_neighbours_A": {"S": [2.21, 2.21, 2.21], "Mo": [3.01, 3.01]}, "guest_hirshfeld_moment_muB": 2.71, "guest_bader_charge_e": 0.7, "largest_move_of_a_sheet_atom_A": 0.53, "cell_moment_muB": {"r²SCAN+rVV10": 2.0, "HSE06+rVV10": 2.0, "rev-vdW-DF2": 4.0, "RPBE": 4.0}, "highest_filled_and_lowest_empty_level_from_the_upper_vacuum_eV": {"r²SCAN+rVV10": [-5.89, -5.58], "HSE06+rVV10": [-6.24, -5.43]}}, "structures": {"about": "Cartesian positions in Å, from r²SCAN+rVV10, of the guest and of 24 of the sheet's atoms about its way.", "cell": [[14.276, 8.242, 0.0], [-14.276, 8.242, 0.0], [0.0, 0.0, 17.0]], "empty": ["Mo 3.17 0.05 -0.02", "S 4.70 -0.86 1.54", "S -3.02 1.74 1.44", "S -3.20 1.85 -1.69", "S 1.18 -0.68 0.83", "Mo -1.60 2.76 -0.19", "S 0.07 1.60 -1.20", "S -1.56 4.50 1.46", "S -1.61 4.60 -1.66", "Mo 1.65 2.79 -0.08", "S 3.13 1.86 1.53", "S 3.20 1.80 -1.61", "S 1.57 4.56 1.51", "S 1.64 4.57 -1.62", "Mo -1.59 -2.82 -0.08", "S -0.04 -3.64 1.53", "S 0.04 -3.67 -1.61", "Mo 1.54 -2.77 -0.02", "S 3.09 -3.64 1.54", "S -3.16 -3.64 1.51", "S -4.68 -0.89 1.46", "S -4.79 -0.90 -1.66", "Mo -3.19 0.00 -0.19", "S -1.35 -0.86 -1.20"], "landing_from_above": ["Fe -0.10 0.06 -0.18", "Mo 3.11 0.02 -0.01", "S 4.68 -0.85 1.56", "S -2.99 1.72 1.46", "S -3.19 1.84 -1.68", "S 1.29 -0.75 1.34", "Mo -1.55 2.69 -0.17", "S 0.06 1.72 -1.62", "S -1.54 4.46 1.46", "S -1.60 4.56 -1.65", "Mo 1.57 2.73 -0.13", "S 3.09 1.85 1.51", "S 3.17 1.78 -1.61", "S 1.54 4.51 1.48", "S 1.62 4.56 -1.64", "Mo -1.58 -2.72 -0.13", "S -0.06 -3.60 1.51", "S 0.05 -3.64 -1.61", "Mo 1.54 -2.71 -0.01", "S 3.08 -3.63 1.56", "S -3.13 -3.59 1.48", "S -4.63 -0.90 1.46", "S -4.75 -0.89 -1.65", "Mo -3.11 0.00 -0.17", "S -1.46 -0.92 -1.62"]}, "run_times": ["relaxation with r²SCAN+rVV10 in our DFT code (3 atoms): 6 s on 8 vCPUs (AMD EPYC).", "starting structures, relaxed by the learned potential PET-MAD-S 1.6 (77 atoms): 66 s on 4 vCPUs (AMD EPYC).", "r²SCAN+rVV10 relaxations in our DFT code, with searches for lower electronic states, 35 runs (77 to 78 atoms): 94 to 1,394 s each on 16 vCPUs (AMD EPYC, Intel Xeon).", "a search for resting places and paths, by the learned potential PET-MAD-S 1.6 (78 atoms): 220 s on 8 vCPUs (Intel Xeon).", "single points in our DFT code, with searches for lower electronic states, by r²SCAN+rVV10, rev-vdW-DF2, RPBE, 5 runs (1 to 78 atoms): 396 to 1,868 s each on 16 vCPUs (AMD EPYC, Intel Xeon 6975P-C).", "HSE06+rVV10 single point in our DFT code, started from r²SCAN+rVV10's, with searches for lower electronic states, 3 runs (1 to 78 atoms): 28 to 81 s each on one H200.", "HSE06+rVV10 single point in our DFT code, started from r²SCAN+rVV10's, with searches for lower electronic states (78 atoms): 74 s on one H100.", "r²SCAN+rVV10 relaxation of the solid metal in our DFT code (1 atoms): 9 s on 8 vCPUs (AMD EPYC)."]}